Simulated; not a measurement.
{"formula": "Sr6As2PI3", "space_group": "C2/m", "property": "effective masses", "method": {"name": "r²SCAN+rVV10 without spin–orbit coupling or phonons, as the bare bands' conductivity masses, averaged over each edge's carriers at 300 K", "program": "The DFT code and BoltzTraP2 26.3.1", "known_error": "We have no test on bands as narrow as its holes', whose masses depend strongly on the functional, and whose real carriers often hop as small polarons, while in our tests the electrons' masses of 12 semiconductors were 8% off HSE06's."}, "notes": ["A carrier's mass is the harmonic mean over directions.", "The distance to the next band is the least at one k-point, among the states within 0.1 eV of the edge.", "Spin–orbit coupling on its heavy atoms can change the masses markedly.", "Coordinates of k are in the reciprocal axes of the conventional cell.", "The remaining notes are on the crystal's structure and ground state.", "The gap in r²SCAN+rVV10 is typically 20 to 30% too narrow, by our tests."], "structure": {"cell": {"a": 7.9, "b": 13.683, "c": 8.2, "beta": 108.73}, "sites": [["Sr", "4i", 0.2626, 0, 0.8014], ["Sr", "8j", 0.2306, 0.1644, 0.1985], ["As", "4g", 0, 0.3333, 0], ["P", "2a", 0, 0, 0], ["I", "2d", 0, 0.5, 0.5], ["I", "4h", 0, 0.1671, 0.5]], "relaxed_in": "r²SCAN+rVV10", "starting_structure": "a calculated one from the Alexandria database"}, "values": {"electron_mass_mₑ": 0.43, "electron_masses_by_direction_mₑ": {"at 2° from the normal to the ab plane": 0.44, "across that direction": 0.42}, "electron_density_of_states_mass_mₑ": 1.0, "effective_density_of_conduction_states_at_300_K_per_cm3": 2.7e+19, "conduction_bottom_at": "zone-boundary point k = (0.5, 0.5, −0.5)", "distance_to_the_next_conduction_band_eV": 0.43, "hole_mass_mₑ": 3.4, "hole_masses_by_direction_mₑ": {"at 2° from a": 3.1, "along b": 3.1, "at 2° from the normal to the ab plane": 4.3}, "hole_density_of_states_mass_mₑ": 5.1, "effective_density_of_valence_states_at_300_K_per_cm3": 2.9e+20, "valence_top_at": "Γ", "distance_to_the_next_valence_band_eV": 0.0}, "ground_state": {"method": "r²SCAN+rVV10", "program": "dft", "energy_above_hull_meV_per_atom": 0, "magnetic_order": "none"}, "notes_on_the_results": {"notes": ["Two bands meet at the valence top, to within 5 meV."]}, "run_times": {"this_property": ["r²SCAN+rVV10 single point with band energies, 6 runs (12 atoms, 3×3×3 k-mesh): from 12 s (bands at 275 k-points) to 38 s (bands at 320 k-points) on 16 vCPUs, summing to 2.1 min.", "BoltzTraP2, band interpolation and Boltzmann transport (12 atoms, 9 bands, 803 irreducible k-points): 31 s on 4 vCPUs (AMD EPYC).", "Together these used 36 vCPU-minutes."]}}